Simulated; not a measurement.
{"formula": "Cs2HgTeBr6", "space_group": "Fm-3m", "property": "band gap", "method": {"name": "HSE06, without phonons or spin–orbit coupling, but for the values that name the coupling", "program": "dft", "known_error": "In our tests HSE06 closed several narrow gaps, of up to 0.3 eV, and an optical one of 0.75 eV. A zero can also be false where the real crystal has a lower symmetry."}, "notes": ["The calculation keeps the crystal's symmetry, so it could miss a gap that needs orbitals or charges to order, or atoms to pair.", "The change that spin–orbit coupling makes to the gap is from HSE06 made self-consistent with it.", "A gap that the coupling opens usually lies between inverted bands."], "values": {"band_gap_eV": 0.0, "band_gap_with_spin_orbit_eV": 0.07}, "structure": {"cell": {"a": 11.401}, "sites": [["Cs", "8c", 0.25, 0.25, 0.25], ["Hg", "4a", 0, 0, 0], ["Te", "4b", 0.5, 0.5, 0.5], ["Br", "24e", 0.2557, 0, 0]], "relaxed_in": "r²SCAN+rVV10", "starting_structure": "a calculated one from the Open Quantum Materials Database"}, "ground_state": {"method": "r²SCAN+rVV10", "program": "dft", "energy_above_hull_meV_per_atom": 95, "band_gap_eV": 0.0, "band_gap_with_spin_orbit_eV": 0.0, "magnetic_order": "none"}, "notes_on_the_results": {"notes": ["The valence and conduction bands overlap, by at least 0.36 eV."]}, "run_times": {"this_property": ["HSE06 single point (10 atoms, 4×4×4 k-mesh): 17 s on 16 vCPUs (Intel Xeon).", "HSE06+SOC single point (10 atoms, 4×4×4 k-mesh): 1.7 min on 16 vCPUs (AMD EPYC).", "HSE06+SOC single point with band energies, 4 runs (10 atoms, 4×4×4 k-mesh): from 1.8 min to 3.4 min (both of those: bands at 6 k-points) on 32 vCPUs, summing to 10 min.", "Together these used 6.0 vCPU-hours."]}}